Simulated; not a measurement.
{"formula": "EuSnSbO6", "space_group": "P312", "property": "phonon spectrum", "method": {"name": "harmonic phonons by finite displacements in r²SCAN", "program": "The DFT code for the forces and phonopy 4.13 for the interpolation, with our own scripts for the force constants and sums", "known_error": "In our tests of r²SCAN on magnetic insulators, mostly with a U, the highest optical frequency at Γ, without any longitudinal shift, was typically 1% from the measured one and at worst 35% (17 crystals), and the entropy, which lacks the spins' part, up to 22% too low (4)."}, "notes": ["The force constants are from frozen waves at 6 distinct wavevectors, on a superlattice that is at least 9 Å across.", "Its magnetic state has less symmetry than its space group, as has any distortion that comes with it, which can split modes, and where it makes two kinds of one named point, the softer is listed.", "The LO–TO splitting is from Born charges and ε∞ found by perturbation theory with PBEsol+U, on the crystal as relaxed in PBEsol+U, with a U of 8.8 eV on Eu, so the longitudinal modes and the highest frequency are less sure than the rest.", "The optical frequencies at Γ are without the shift of the longitudinal modes.", "On a superlattice under 10 Å across the displacements may be off by 5% or more, since it has few of the long waves on which they rest.", "The sums over the modes are given whether or not the crystal survives to each temperature, and leave out anharmonicity, thermal expansion and the spins' part.", "An instability between the calculated wavevectors could be missed, as could a weak one to a uniform strain.", "The Debye temperature is that of a Debye spectrum with the same mean frequency, and can lie far from the usual one, which rests on the sound waves.", "The dispersion's lines are in the reciprocal axes of the conventional cell, and run from Γ up to the wave that doubles the primitive cell. A point with * is interpolated, which is least sure for the lowest branches, and can make a real mode imaginary. At ζ = 0 the longitudinal modes have their shift for that direction. On a superlattice under 10 Å across, a low mode with * can be off by half or more, as one was in our test of HfVGe. The moments make some equivalent directions unlike. Each line is only one of those, and its indices don't say which.", "The values leave out spin–orbit coupling.", "The remaining notes are on the crystal's structure and ground state.", "r²SCAN puts Eu's filled 4f levels too high, which narrows the gap of a compound of divalent Eu or closes it, and its volume can be 5% too small. It also binds trivalent Eu too weakly, by about 0.6 eV for each Eu atom beyond its usual error, in our test against measurement.", "Beside the open 4f shell of trivalent Ce, Eu or Yb, the gap in r²SCAN usually opens at the 4f levels, and was 4 to 8 times too narrow in our tests on five oxides.", "r²SCAN can choose the wrong magnetic order, or give one to a crystal that really has none."], "caution": "The crystal's structure or ground state is in some doubt; see the notes after the results.", "values": {"has_imaginary_modes": false, "highest_frequency_cm-1": 679, "optical_frequencies_at_gamma_cm-1": [129, 132, 139, 142, 227, 229, 277, 291, 291, 307, 308, 350, 457, 459, 487, 496, 499, 522, 523, 566, 616, 622, 625, 667], "highest_longitudinal_frequency_at_gamma_cm-1": 678, "frequencies_at_zone_boundary_cm-1": {"L": [46, 89, 108, 122, 127, 155, 181, 212, 216, 245, 272, 277, 281, 330, 380, 456, 476, 492, 505, 518, 548, 555, 572, 587, 634, 664, 670], "M": [82, 87, 106, 111, 119, 138, 193, 216, 217, 252, 268, 290, 302, 319, 362, 462, 475, 476, 495, 539, 552, 561, 574, 618, 636, 651, 671], "A": [84, 84, 103, 111, 122, 144, 167, 196, 198, 291, 292, 311, 314, 320, 321, 445, 447, 488, 496, 521, 522, 560, 610, 624, 626, 662, 663]}, "dispersion_cm-1": {"(ζ, 0, 0)": {"ζ = 0": [0, 0, 0, 130, 137, 140, 155, 228, 230, 277, 291, 304, 308, 334, 350, 458, 469, 487, 498, 518, 522, 566, 615, 616, 625, 667, 674], "ζ = 1/4*": [48, 60, 104, 113, 133, 139, 147, 221, 231, 265, 287, 293, 312, 324, 353, 465, 472, 479, 500, 522, 531, 567, 595, 621, 629, 658, 674], "ζ = 1/2": [82, 87, 106, 111, 119, 138, 193, 216, 217, 252, 268, 290, 302, 319, 362, 462, 475, 476, 495, 539, 552, 561, 574, 618, 636, 651, 671]}, "(ζ, ζ, 0)": {"ζ = 0": [0, 0, 0, 129, 133, 140, 158, 227, 230, 277, 291, 304, 307, 335, 350, 457, 468, 487, 496, 519, 522, 566, 615, 617, 623, 667, 677], "ζ = 1/3*": [90, 95, 113, 114, 118, 126, 198, 208, 214, 264, 271, 296, 298, 300, 368, 454, 458, 476, 517, 531, 548, 574, 576, 606, 638, 653, 671], "ζ = 1/2": [82, 87, 106, 111, 119, 138, 193, 216, 217, 252, 268, 290, 302, 319, 362, 462, 475, 476, 495, 539, 552, 561, 574, 618, 636, 651, 671]}, "(0, 0, ζ)": {"ζ = 0": [0, 0, 0, 131, 132, 142, 181, 227, 229, 279, 291, 291, 307, 308, 350, 457, 459, 496, 499, 522, 523, 551, 616, 622, 625, 667, 673], "ζ = 1/4*": [48, 50, 76, 122, 132, 138, 181, 208, 218, 285, 286, 297, 310, 318, 341, 449, 455, 491, 501, 519, 522, 555, 613, 624, 625, 664, 669], "ζ = 1/2": [84, 84, 103, 111, 122, 144, 167, 196, 198, 291, 292, 311, 314, 320, 321, 445, 447, 488, 496, 521, 522, 560, 610, 624, 626, 662, 663]}}, "density_of_states": {"bin_width_cm-1": 40, "percent_of_modes": [0, 4, 10, 9, 3, 7, 7, 10, 3, 2, 0, 8, 8, 8, 6, 7, 7]}, "mean_frequency_cm-1": 361, "mean_frequency_by_element_cm-1": {"Eu": 123, "Sn": 212, "Sb": 239, "O": 446}, "debye_temperature_of_the_mean_frequency_K": 692, "widest_gap_cm-1": 57, "branch_groups": [{"branches": 9, "range_cm-1": [0, 233], "kinetic_energy_percent": {"Eu": 32, "O": 28, "Sn": 22, "Sb": 19}}, {"branches": 6, "range_cm-1": [240, 388], "kinetic_energy_percent": {"O": 71, "Sb": 15, "Sn": 12}}, {"branches": 12, "range_cm-1": [445, 679], "kinetic_energy_percent": {"O": 94}}], "zero_point_energy_meV_per_atom": 67.1, "vibrational_free_energy_meV_per_atom": {"50 K": 67, "100 K": 65, "200 K": 56, "298 K": 39, "600 K": -47, "1000 K": -217}, "vibrational_entropy_J_per_K_mol_atoms": {"50 K": 1.5, "100 K": 5.1, "200 K": 12.8, "298 K": 19.6, "600 K": 34.5, "1000 K": 46.6}, "isochoric_heat_capacity_J_per_K_mol_atoms": {"50 K": 3.1, "100 K": 7.7, "200 K": 14.8, "298 K": 18.9, "600 K": 23.1, "1000 K": 24.2}, "isochoric_specific_heat_at_298_K_J_per_g_K": 0.348, "mean_on_site_force_constant_N_per_m": {"Eu": 165, "Sn": 437, "Sb": 579, "O": 212}, "rms_displacement_along_one_axis_at_298_K_Å": {"Eu": 0.072, "Sn": 0.065, "Sb": 0.062, "O": 0.083}, "rms_displacement_along_one_axis_at_0_K_Å": {"Eu": 0.033, "Sn": 0.031, "Sb": 0.03, "O": 0.055}, "rms_displacement_by_axis_at_298_K_Å": {"Eu": {"c": 0.066, "perpendicular to c": 0.075}, "Sn": {"c": 0.076, "perpendicular to c": 0.059}, "Sb": {"c": 0.07, "perpendicular to c": 0.058}, "O": {"c": 0.086, "perpendicular to c": 0.081}}}, "structure": {"cell": {"a": 5.314, "c": 4.981}, "sites": [["Eu", "1a", 0, 0, 0], ["Sn", "1d", "1/3", "2/3", 0.5], ["Sb", "1f", "2/3", "1/3", 0.5], ["O", "6l", 0.3659, 0.0105, 0.2788]], "relaxed_in": "r²SCAN", "starting_structure": "a calculated one, made by putting other elements into a structure from the Materials Project or the Crystallography Open Database and relaxing it with the learned potential PET-OMat"}, "ground_state": {"method": "r²SCAN", "program": "dft", "energy_above_hull_meV_per_atom": 28, "magnetic_order": "ferromagnetic", "kind_of_order_is_decided_in_this_method": false}, "notes_on_the_results": {"notes": ["The zone's boundary is listed only where a wave doubles the cell. The softest mode there has 58% of its kinetic energy on Eu, 20% on Sn and 14% on Sb. Eu moves furthest.", "The forces are those of its calculated ferromagnetic order at 0 K.", "The remaining notes are on the crystal's structure and ground state.", "Its Eu has a moment of about 6 μB, which marks it as trivalent, or nearly so. The real trivalent ion has no moment in its ground state, since its orbital moment, which is left out here, cancels its spin. r²SCAN also puts its one empty majority-spin 4f level at or just above the Fermi level, which closes any real gap or makes it far too narrow.", "The magnetic order is undecided, since the lowest states are too close to rank with confidence.", "A distortion to a lower symmetry strains the crystal by up to 0.6% and shifts atoms by up to 0.01 Å, which is averaged out in the structure that is given."]}, "run_times": {"this_property": ["r²SCAN single point, 128 runs (spin-polarised): from 19 s (9 atoms, 504 k-points) to 3.3 min (18 atoms, 252 k-points) on 16 vCPUs, summing to 3.1 h.", "PBEsol+U single point, 4 runs (9 atoms, spin-polarised): from 11 s (45 k-points, light settings) to 38 s (90 k-points) on 4 vCPUs (Intel Xeon), summing to 89 s.", "PBEsol+U search for the lowest filling of the orbitals, 2 runs (9 atoms, 3×3×3 k-mesh, spin-polarised, light settings): 12 s to 2.3 min each on 4 vCPUs (Intel Xeon).", "PBEsol+U relaxation (9 atoms, 90 k-points, spin-polarised, 7 steps): 58 s on 4 vCPUs (Intel Xeon).", "PBEsol+U relaxation (9 atoms, 300 k-points, spin-polarised, 2 steps): 22 s on 16 vCPUs (Intel Xeon).", "PBEsol+U single point with band energies, 2 runs (9 atoms, 300 k-points, spin-polarised): 8 s (bands at 73 k-points) and 9 s (bands at 153 k-points) on 16 vCPUs (AMD EPYC).", "PBEsol+U single point with band energies (9 atoms, 300 k-points, bands at 17 k-points, spin-polarised): 61 s on 4 vCPUs (Intel Xeon).", "PBEsol+U DFPT permittivity and Born charges with their ground state (9 atoms, 120 k-points, 288-point k-mesh for the field's response in a reduced basis, 576-point k-mesh for the sum of the electric susceptibility, spin-polarised): 4.2 min on 16 vCPUs (Intel Xeon).", "phonopy, phonon spectrum and thermal properties from given force constants (9 atoms): 3 s on 4 vCPUs (AMD EPYC).", "phonopy, phonon density of states from given force constants (9 atoms): 2 s on 4 vCPUs (AMD EPYC).", "phonopy, phonon dispersion from given force constants (9 atoms): 1 s on 4 vCPUs (AMD EPYC).", "Together these used 51 vCPU-hours."]}}